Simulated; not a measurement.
{"material": "amorphous Si₅₇N₄₃ at 2.510 g/cm³", "nominal_atomic_percent": {"N": 43.0, "Si": 57.0}, "how_its_cells_were_made": "Learned potentials (NEPs) cooled 6 melts of about 100 atoms (starting temperature 3600 to 4000 K) at 6.3 to 6.9 K/ps, at the stated density. Of several coolings of each, the amorphous one of lowest energy was annealed by the learned potential PET-MAD. The amorphous ones were 6 from NEP89. VASP, in r²SCAN+rVV10 without spin, then relaxed each glass's atoms at 0 K. Springs hindered gas molecules from forming while it was hot. The density is an input. So fast a quench leaves far more dangling bonds than a real film has, and the composition may really crystallise or unmix.", "cell": "Number 3 of 6. One cell's values scatter about the glass's.", "atoms_in_the_cell": {"N": 42, "Si": 56}, "structure": {"method": "A learned potential's quench, last relaxed in r²SCAN+rVV10 by our DFT code.", "cubic_cell_side_angstrom": 11.265, "positions_angstrom": {"N": [[0.85, 4.61, 8.05], [5.31, 5.71, 6.6], [7.36, 4.14, 0.11], [1.78, 0.5, 10.48], [4.76, 8.45, 3.0], [4.13, 1.58, 0.41], [5.96, 2.92, 1.96], [7.56, 10.19, 4.25], [1.19, 11.17, 8.09], [6.85, 0.47, 0.06], [4.14, 3.43, 5.5], [6.78, 4.46, 4.38], [5.28, 9.64, 9.7], [4.04, 7.94, 7.78], [2.34, 3.37, 10.32], [9.52, 7.67, 8.32], [5.58, 0.04, 2.43], [1.05, 7.42, 8.26], [2.48, 9.18, 9.63], [9.3, 2.29, 0.23], [3.45, 5.34, 8.83], [3.75, 10.06, 0.72], [8.07, 6.6, 10.54], [2.52, 6.16, 6.36], [2.65, 2.42, 7.92], [10.97, 9.5, 9.96], [9.51, 4.12, 9.37], [8.05, 6.06, 6.46], [10.79, 6.21, 6.25], [6.02, 6.12, 1.67], [7.31, 1.73, 4.17], [6.73, 4.65, 8.72], [6.3, 8.97, 0.85], [4.44, 5.87, 4.07], [4.49, 7.34, 10.85], [11.24, 2.27, 9.08], [10.96, 6.78, 10.66], [6.68, 7.48, 8.36], [8.06, 9.41, 10.0], [9.3, 8.27, 5.29], [4.44, 4.55, 0.09], [7.12, 7.17, 4.01]], "Si": [[1.26, 6.32, 0.17], [4.82, 0.31, 5.77], [7.91, 5.76, 4.73], [0.96, 6.08, 7.17], [4.05, 3.0, 10.62], [3.9, 6.25, 7.4], [3.57, 5.88, 10.54], [5.14, 4.69, 5.15], [6.61, 10.05, 10.74], [2.83, 6.38, 4.65], [9.4, 7.14, 6.64], [8.08, 7.85, 9.27], [6.39, 0.22, 3.98], [5.89, 4.47, 1.0], [9.41, 8.76, 1.77], [8.26, 1.76, 5.74], [10.68, 3.59, 8.04], [6.71, 5.93, 7.53], [1.51, 1.43, 8.87], [10.47, 3.06, 10.46], [2.4, 8.52, 8.02], [2.78, 10.6, 4.77], [7.14, 3.17, 3.25], [8.46, 10.72, 5.73], [9.54, 6.56, 0.46], [1.12, 3.94, 0.26], [8.67, 3.71, 1.22], [5.71, 3.09, 8.67], [0.93, 5.68, 3.46], [10.55, 9.6, 5.31], [2.32, 3.98, 8.68], [10.26, 3.01, 5.64], [3.91, 9.05, 10.56], [5.67, 1.3, 1.2], [1.29, 3.61, 2.54], [7.97, 4.81, 9.91], [0.27, 2.04, 3.71], [1.21, 10.35, 9.66], [5.54, 8.79, 8.19], [1.53, 0.2, 2.84], [5.06, 9.71, 1.87], [6.55, 10.66, 7.2], [2.85, 0.37, 0.61], [3.11, 8.48, 3.7], [10.98, 7.84, 9.29], [4.15, 2.43, 6.83], [9.5, 10.06, 10.82], [6.01, 7.31, 0.43], [10.32, 5.25, 4.81], [1.39, 7.64, 2.25], [8.15, 8.58, 3.92], [5.57, 6.89, 3.23], [7.36, 1.42, 8.28], [1.35, 10.15, 6.65], [8.42, 1.01, 10.63], [0.07, 9.52, 2.96]]}}, "density": {"method": "It's an input.", "g_per_cm3": 2.51}, "pressure": {"method": "The static pressure at that density, in r²SCAN+rVV10 by our DFT code.", "known_error": "It was within 1.5 GPa of VASP's in 19 films. It depends on the quench, and isn't a prediction of a deposited film's stress.", "gpa": -6.9}, "thermal_conductivity": {"method": "Calculated by the harmonic theory of Allen and Feldman, in r²SCAN+rVV10 without spin, by our plane-wave PAW DFT code. That relaxed the cell's atoms again at its volume, to 0.003 eV/Å, and found its force constants by perturbation theory, at 500 eV and the k-point (¼, ¼, ¼). They were interpolated to 4×4×4 wavevectors, with the long-ranged forces of the Born charges. A mode's diffusivity sums its couplings to the others by the heat flux, and we gave that sum's delta function a Gaussian's standard deviation of 1.5 meV, which is four spacings of the lower half of the modes. The modes have Bose–Einstein statistics, and the structure is frozen at every temperature. Anharmonicity, the long free paths of sound waves, any electrons' heat and a film's interfaces are left out.", "known_error": "It failed its check, and can read far too low. For 17 films of silicon nitride, silicon and carbon at room temperature, it gave a median 0.7 of the measured value, and 0.4 to 1.0 for eight in ten. It told them apart no better than one constant does. Hydrogenated silicon came out at a third of the measured value, and a bulk diamond-like carbon at under a tenth. Three carbon films read 0.8 to 1.5 at room temperature, and 0.4 to 0.9 at 100 K.", "cautions": ["Some of these results are doubtful; see the notes after them."], "at_300_k_w_per_m_k": 1.05, "along_x_y_and_z_at_300_k_w_per_m_k": [1.14, 1.11, 0.895], "by_temperature_w_per_m_k": {"100 K": 0.462, "150 K": 0.696, "200 K": 0.858, "250 K": 0.97, "300 K": 1.05, "400 K": 1.15, "500 K": 1.2, "600 K": 1.24}, "notes_on_the_results": {"cautions": ["In this cell, some interpolated modes away from Γ are imaginary, and are left out.", "In this cell, halving or doubling the Gaussian changes the value at 100 K by 19%."]}}, "dielectric_response": {"method": "Perturbation theory in r²SCAN+rVV10 by our DFT code, on a shifted 2×2×2 mesh, with the ions' part from the harmonic modes at Γ. One soft mode can dominate that part in a cell.", "known_error": "These weren't checked against measurements, and defect levels in a quenched cell's gap can inflate them. In 16 cells the electronic constant was a median 7% above that of a method in VASP, and the static one 11%.", "electronic_dielectric_constant": 7.64, "static_dielectric_constant": 14.6, "mean_born_charges_e": {"N": -2.91, "Si": 2.18}}, "run_times": ["r²SCAN+rVV10 relaxation, perturbation theory with a field and Allen–Feldman sums in our DFT code (98 atoms): 669 s on 16 vCPUs (AMD EPYC)."]}